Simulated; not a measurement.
{"formula": "Co3Ni2", "space_group": "P4/mmm", "property": "orbital make-up of the electronic states", "method": {"name": "r²SCAN, with Löwdin's projections of the states", "program": "our DFT code", "known_error": "In our tests on 61 crystals, our DFT code and VASP agreed within 0.05 eV on a centre and 1 point on a share nine times in ten, but another choice of orbitals often changes a share by 10 to 60% of itself, and typically moves a centre by 0.1 eV, or by 0.3 for an early metal's d and 0.7 for a metal's p."}, "notes": ["Our DFT code projects the states on free atoms' orbitals, made orthogonal by Löwdin's method, and our own script averages over energy, so counts and shares are approximate.", "A shell's centre is the mean energy of the middle 80% of its filled states, over all its element's atoms, and its marks are the means around their 10% and 90% points. Its count includes its share of the bonds, so a formally empty shell has one too.", "Energies are from the Fermi level, and states are counted down to −12 eV. A shell may have gaps between its marks, so its centre is a mean and needn't be a level. Weight in a distant band can pull a mark far out, and the centre too.", "Densities of states are of both spins, and are converged to about 5%, except beside narrow peaks and in dips. Those at the Fermi level are averaged over about 0.1 eV, so beside a steep edge they take in its tail.", "The rest of the states lies in shells that aren't named, such as most elements' outer s, or in no orbital, as between the atoms. Most metals' empty p shells aren't projected on, so their neighbours' counts and shares take in part of that weight.", "The remaining notes are on the crystal's structure and ground state.", "r²SCAN puts the magnetic metals Cr, Fe and Co too low in energy beside many of their compounds, so one that has been made can seem unstable, most of all where that element is among its competing phases.", "r²SCAN can give a metal moments that are too large, or that the real one lacks, and can choose the wrong order."], "values": {"filled_shells": {"Co 3d": {"electrons_per_atom": 7.7, "centre_eV": -2.99, "lower_mark_eV": -5.1, "upper_mark_eV": -1.0}, "Ni 3d": {"electrons_per_atom": 8.8, "centre_eV": -2.42, "lower_mark_eV": -4.5, "upper_mark_eV": -1.0}}, "states_at_the_fermi_level_per_eV_per_atom": 0.68, "mean_states_per_eV_per_atom_in_ranges_from_the_fermi_level": {"−1.5 to 0 eV": 1.26, "−0.3 to 0 eV": 0.81, "0 to 0.3 eV": 0.76, "0 to 1.5 eV": 1.02}, "shares_at_the_fermi_level_percent": {"Co 3d": 59, "Ni 3d": 29, "the rest": 13}, "states_at_the_fermi_level_per_eV_per_atom_of_its_element": {"Co 3d": 0.66, "Ni 3d": 0.48}}, "structure": {"cell": {"a": 2.445, "c": 17.845}, "sites": [["Co", "1a", 0, 0, 0], ["Co", "1d", 0.5, 0.5, 0.5], ["Co", "2g", 0, 0, 0.2006], ["Co", "2g", 0, 0, 0.401], ["Ni", "2h", 0.5, 0.5, 0.1004], ["Ni", "2h", 0.5, 0.5, 0.3008]], "relaxed_in": "r²SCAN", "starting_structure": "a guess, made by putting other elements into another crystal's structure, and relaxing or resizing it with learned potentials"}, "ground_state": {"method": "r²SCAN", "program": "our DFT code", "energy_above_hull_meV_per_atom": 20, "magnetic_order": "ferromagnetic"}, "notes_on_the_results": {"notes": ["Within 1.5 eV of the Fermi level the density of states, per eV and atom and averaged over about 0.1 eV, is highest (3.03) at −1.45 eV. Within 1.5 eV of the Fermi level it is lowest (0.43) at the upper end of that range."]}, "run_times": {"this_property": ["Our DFT code, r²SCAN single point with density of states (10 atoms, 588 k-points, 2,916-point k-mesh for the density of states, spin-polarised): 56 s on 16 vCPUs (AMD EPYC)."]}}